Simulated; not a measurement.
{"formula": "Mg2PN3", "space_group": "Cmc2_1", "property": "point defect", "of": {"defect": "Sc on Mg's site"}, "method": {"name": "r²SCAN supercell at one k-point, searched from several starting structures in PBEsol, relaxed in VASP, given its energies by single points in our DFT code, corrected for its size, and set against HSE06's band edges", "program": "VASP 6.6.1 for the supercells' structures, with our DFT code for their energies, our DFT code for the band edges and the permittivity, and pydefect 0.10.1 for the correction", "known_error": "Twenty donors' levels were 0.15 eV from measured ones on average, but the seven deeper than 0.1 eV were 0.4 off and the worst 1.4; formation energies were 0.5 eV off for Schottky and Frenkel pairs, nearly all in halides, and a like calculation of neutral oxygen vacancies was 0.8 eV off. All those tests but the oxygen vacancies' had VASP's energies for the supercells, and not our DFT code's. The cells weren't relaxed again in our DFT code, which would usually change the energies only slightly. A capture's relaxation and emission peak are more sensitive to that."}, "notes": ["Charges from +1 to −3 were calculated, in a supercell of 72 atoms whose images lie 9.7 Å apart. There, at one mean-value k-point, away from Γ, VASP relaxed 19 defect structures with PBEsol, and then, with r²SCAN, the best at each charge that the defect held. A relaxation stops, often at its first step in the second functional, once it is predicted to gain under 4 meV more in the first or 8 meV in the second, and that gain is counted. One that runs out of steps may have up to 50 meV left. The size correction (after Kumagai and Oba) uses a static permittivity of 7.4 to 12.8 by axis.", "The remaining notes are on the crystal's structure and ground state.", "The gap in r²SCAN is typically 20 to 30% too narrow, by our tests."], "structure": {"cell": {"a": 9.723, "b": 5.653, "c": 4.708}, "sites": [["Mg", "8b", 0.1633, 0.1662, 0], ["P", "4a", 0, 0.338, 0.478], ["N", "4a", 0, 0.3901, 0.1236], ["N", "8b", 0.1405, 0.1968, 0.5498]], "relaxed_in": "r²SCAN", "starting_structure": "a calculated one from the Materials Project"}, "values": {"host_band_gap_eV": 5.06, "stable_charges": [1, 0, -1, -2, -3], "transition_levels": [{"charges": "+1/0", "above_valence_band_eV": 4.0, "below_conduction_band_eV": 1.06}, {"charges": "0/-1", "above_valence_band_eV": 4.37, "below_conduction_band_eV": 0.7}, {"charges": "-1/-2", "above_valence_band_eV": 4.88, "below_conduction_band_eV": 0.18}, {"charges": "-2/-3", "above_valence_band_eV": 5.06, "below_conduction_band_eV": 0.0}], "formation_energy_with_fermi_level_at_valence_band_top_eV": {"+1": -1.61, "0": 2.39, "-1": 6.76, "-2": 11.64, "-3": 16.7}, "formation_energy_with_fermi_level_in_mid_gap_eV": 0.92, "growth_for_these_energies": {"favours_the_defect": "most", "chemical_potentials_from_elements_at_0_K_eV": {"Sc": -3.25, "Mg": -1.65}, "in_equilibrium_with": ["solid ScN from the Materials Project", "solid ScP from the Materials Project", "solid Sc₂P₃N₇ (structure by analogy)"]}, "unpaired_electrons": {"+1": 0, "0": 1, "-1": 0, "-2": 1, "-3": 0}, "capture_of_a_carrier": {"charge_before": 0, "captures": "hole", "zero_phonon_line_eV": 4.0, "relaxation_energy_eV": 0.83, "mean_phonon_energy_meV": 80, "huang_rhys_factor": null, "classical_barrier_to_nonradiative_capture_eV": null, "emission_peak_if_radiative_eV": 3.17, "emission_width_at_300_K_eV": 0.63}}, "ground_state": {"method": "r²SCAN", "program": "our DFT code", "energy_above_hull_meV_per_atom": 0, "magnetic_order": "none"}, "notes_on_the_results": {"notes": ["Aligned by the mean electrostatic potential, HSE06's valence-band top lies 0.64 eV below r²SCAN's, and its conduction-band bottom 0.12 eV above r²SCAN's, whose gap is 4.30 eV with the supercell's settings. Unless it is said below, a deep level stays put while those edges move, so its depth changes by that edge's shift.", "The formation energies and levels are from single points in our DFT code with r²SCAN, at the same k-point, on the structures that VASP relaxed: the perfect cell's and the defect's at charges of +1, 0, −1, −2 and −3. The elements' energies are our DFT code's too, as the chemical potentials are. The structures, the spins, the orbitals that decide which states count and the relaxation that follows a capture are VASP's. So are r²SCAN's own gap and band edges above.", "At a charge of +1, it has 5 N at 2.08 to 2.35 Å, where Mg had 4 N at 2.07 to 2.14 Å. At a charge of 0, with one unpaired electron and 85% of the atoms' spin on one Sc, it has 5 N at 2.15 to 2.42 Å, where Mg had 5 N at 2.07 to 2.60 Å. At a charge of −1, it has 5 N at 2.13 to 2.56 Å and 1 P at 2.49 Å, where Mg had 5 N at 2.07 to 2.60 Å. At a charge of −2, with one unpaired electron and 78% of the atoms' spin on one Sc, it has 5 N at 2.22 to 2.50 Å and 1 P at 2.42 Å, where Mg had 5 N at 2.07 to 2.60 Å. At a charge of −3, it has 5 N at 2.16 to 2.59 Å and 1 P at 2.45 Å, where Mg had 5 N at 2.07 to 2.60 Å, and one P atom has moved 1.3 Å off its site.", "At a charge of 0 the defect can capture a hole from the valence-band top, which frees 4.00 eV. The atoms then move, by 1.4 amu^½ Å in mass-weighted distance, and give 0.83 eV to phonons, so the emission peaks at 3.17 eV. Of that relaxation, 0.31 eV is the correction for the cell's size, mostly for the ions' polarisation beyond it. The motion and its forces are only those within the cell. By the forces that set off that motion, the phonons' mean energy is 80 meV. That makes the band 0.60 eV wide at half its height in the cold, and 0.63 eV at 300 K. The classical barrier to capture and the Huang–Rhys factor are too sensitive to the small forces that were left on the initial structure to be given. Any error in HSE06's gap passes into these energies. Stiff modes rule the phonons' mean energy, so a Huang–Rhys factor made from it would be a lower bound. In our tests in GaN, this method's emission peaks were 0.15 to 0.9 eV too low.", "Where Sc has a partly filled d or f shell, its levels are less sure, since r²SCAN misplaces such a shell. That near the conduction-band bottom, and at so high a charge, (−1/−2) and (−2/−3) may not lie in the gap at all, given the error of the correction for the cell's size.", "Where this defect's charge is −3, an atom has left its site, or a carrier lies some way off, so the defect has no clear centre. The size correction's point charge is then put at whichever of several places, among the defect's parts, makes the correction largest. One point charge describes so extended a defect only roughly, so that energy and its levels are less sure.", "N₂ is taken as no richer than at 1000 K and 1 bar, and all else is at 0 K. With the Fermi level less than 1.61 eV above the valence-band top its energy is below zero, so it would form until it had pushed the Fermi level back.", "The size correction reaches 2.1 eV, so the energy at a charge of −3 is less sure. The level (−2/−3) lies inside r²SCAN's own conduction band, and would leave the gap if it moved with that edge to HSE06's. The charge −2 is stable by only 0.09 eV, which is within this method's error, so it may not be stable at all. Only the nearest neighbours are listed, so longer bonds may be left out. HSE06 often makes so wide a gap too narrow, by a few tenths of an eV or, in the widest, by over 2 eV, so levels may lie further from one edge or both than is given, and one just inside the true gap may be missed. The edges' error also passes into the formation energies of charged states, and of those with a shallow or localised carrier."]}, "run_times": {"this_property": ["Our DFT code, r²SCAN single point, 7 runs: from 4 s (12 atoms, 72 k-points) to 57 s (72 atoms, 1 k-point, spin-polarised, charged cell) on 4 vCPUs, summing to 4.1 min.", "Our DFT code, HSE06 single point with band energies (12 atoms, 48 k-points, bands at 5 k-points): 20 s on 16 vCPUs (AMD EPYC).", "Our DFT code, r²SCAN single point with band energies (12 atoms, 126 k-points, bands at 4 k-points): 8 s on 4 vCPUs (AMD EPYC).", "Our DFT code, r²SCAN DFPT Γ-point phonons, permittivity and Born charges with their ground state (12 atoms, 72 k-points, further k-points of its own for the field's response): 19 s on 16 vCPUs (Intel Xeon).", "pydefect, finite-size charge corrections, 22 runs: 2 to 3 s each on 4 vCPUs, summing to 47 s.", "Its runs, timed or not, include those on the perfect crystal, and any on an element, but not those behind its hull of competing phases."]}}